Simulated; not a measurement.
{"formula": "La4Bi3As", "space_group": "Cmmm", "property": "Bader charges", "method": {"name": "r²SCAN+rVV10, with Bader's analysis of the density", "program": "our DFT code", "known_error": "In our tests on over 100 crystals, our DFT code's and VASP's mean charges of an element differed by 0.01 e in the median, and by about 0.3 e at most, in perchlorates, where our DFT code's match a calculation with all the electrons."}, "notes": ["A Bader charge is not an oxidation state: in a salt it's usually smaller, and in an alloy it also counts how the atoms share the space.", "Our own script averages the atoms' charges, and gives any maximum of the density on a bond between two like atoms of a non-metal or metalloid to those atoms.", "Electrons between the atoms, as in an electride, count as an atom's unless the density has a maximum there.", "The values leave out spin–orbit coupling."], "values": {"mean_charges_e": {"La": 1.58, "Bi": -1.54, "As": -1.73}, "mean_basin_volumes_Å3": {"La": 24.7, "Bi": 46.2, "As": 39.4}}, "structure": {"cell": {"a": 9.23, "b": 13.032, "c": 4.598}, "sites": [["La", "4g", 0.2373, 0, 0], ["La", "4j", 0, 0.2432, 0.5], ["Bi", "2c", 0.5, 0, 0.5], ["Bi", "4e", 0.25, 0.25, 0], ["As", "2d", 0, 0, 0.5]], "relaxed_in": "r²SCAN+rVV10", "starting_structure": "a calculated one from the Alexandria database"}, "ground_state": {"method": "r²SCAN+rVV10", "program": "our DFT code", "energy_above_hull_meV_per_atom": 29, "magnetic_order": "none"}, "notes_on_the_results": {"notes": ["The remaining notes are on the crystal's structure and ground state.", "Spin–orbit coupling takes the ground state's density of states at the Fermi level from 0.08 to 0.13 per eV per atom."]}, "run_times": {"this_property": ["Our DFT code, r²SCAN+rVV10 single point with Bader charges (8 atoms, 336 k-points): 18 s on 16 vCPUs (AMD EPYC)."]}}